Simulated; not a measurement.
{"formula": "MgNiPtO4", "space_group": "Imma", "property": "relaxed structure and formation energy", "method": {"name": "r²SCAN+U (U = 2.4 eV on Ni)", "program": "our DFT code", "known_error": "On oxides and halides with a U in our tests, it missed measured formation enthalpies by 0.03 eV per atom and volumes by 1% on average. Its competing phases and elements may have used any of our builds. Put on one zero, their energies agreed within 0.13 meV per atom in nine of ten, but about one magnetic run in fifty ended in another state."}, "notes": ["A learned potential took the relaxation's first steps, and DFT finished it. No distortion of lower symmetry was looked for, except any that an order of spins or orbitals brings, so the crystal may be unstable against one.", "The values with spin–orbit coupling rest on a further run, with no atom moved and the spins started along c. All the others leave it out. In our tests on six compounds, our DFT code and VASP differed by 0.01 eV per atom on average in the coupling's effect on the formation energy.", "The hull is built from a list of measured and predicted phases of these elements, in the same method. Most of those were relaxed by a learned potential and then loosely by DFT, which in a few left the potential's cell as it was.", "The energies of the metals with a U, and of O₂, F₂ and Cl₂, each have a shift that is fitted to measured formation enthalpies.", "A label such as O1 counts that element's sites, in the structure's order.", "The formation energy is relative to hcp Mg, Ni's fitted energy, fcc Pt and O₂'s fitted energy.", "Our list of phases has no other structure of this formula, so none was compared.", "Its gap is called direct or indirect in the zone of the magnetic cell, which is twice as large as the crystal's primitive cell and folds its bands.", "In our tests on oxides of divalent Mn or Ni, the gap in r²SCAN with a U was mostly too narrow, by up to 1.8 eV.", "r²SCAN+U can choose the wrong magnetic order, or give one to a crystal that really has none."], "structure": {"cell": {"a": 5.896, "b": 6.112, "c": 8.602}, "sites": [["Mg", "4e", 0, 0.25, 0.6409], ["Ni", "4c", 0.25, 0.25, 0.25], ["Pt", "4a", 0, 0, 0], ["O", "8h", 0, 0.0182, 0.2349], ["O", "8i", 0.2266, 0.25, 0.0032]], "relaxed_in": "r²SCAN+U (U = 2.4 eV on Ni)", "before_relaxation": {"source": "a calculated one from the Alexandria database", "space_group": "Imma", "cell": {"a": 5.945, "b": 6.183, "c": 8.705}, "sites": [["Mg", "4e", 0, 0.25, 0.6426], ["Ni", "4c", 0.25, 0.25, 0.25], ["Pt", "4a", 0, 0, 0], ["O", "8h", 0, 0.0189, 0.2351], ["O", "8i", 0.2276, 0.25, 0.0036]]}}, "values": {"formation_energy_eV_per_atom": -1.55, "energy_above_hull_meV_per_atom": 4, "band_gap_eV": 1.21, "gap_is_direct": false, "least_direct_gap_eV": 1.27, "density_g_per_cm3": 7.33, "volume_Å3_per_atom": 11.07, "magnetic_order": "antiferromagnetic", "kind_of_order_is_decided_in_this_method": true, "net_moment_μB_per_formula_unit": 0.0, "formation_energy_with_spin_orbit_eV_per_atom": -1.564, "band_gap_with_spin_orbit_eV": 1.29, "dimensions_of_bonding": 3, "is_polar": false, "nearest_neighbours_Å": {"Mg–O": 1.96, "Pt–O": 2.02, "Ni–O": 2.05}, "neighbours": {"Mg": "4 O (2 at 1.96 and 2 at 2.03 Å) [MgO₄ tetrahedron, angles 105 to 114°]", "Ni": "6 O (4 at 2.05 and 2 at 2.13 Å) [NiO₆ octahedron, angles 84 to 96°]", "Pt": "6 O (2 at 2.02 and 4 at 2.03 Å) [PtO₆ octahedron, angles 82 to 98°]", "O1": "1 Mg at 1.96 Å, 1 Pt at 2.02 Å and 2 Ni at 2.05 Å", "O2": "2 Pt at 2.03 Å, 1 Mg at 2.03 Å and 1 Ni at 2.13 Å"}, "shortest_distances_of_other_pairs_Å": {"Ni–Ni": 2.95, "Ni–Pt": 3.02, "Pt–Pt": 3.06, "Mg–Pt": 3.45, "Mg–Mg": 3.49, "Mg–Ni": 3.52}, "lowest_mixture_of_other_formulas": [{"formula": "Mg2PtO4", "space_group": "C2", "share_of_atoms": 0.5, "formation_energy_eV_per_atom": -2.094, "structure_is_by_analogy": true}, {"formula": "NiO", "space_group": "Fm-3m", "share_of_atoms": 0.286, "formation_energy_eV_per_atom": -1.234, "structure_is_from": "the Materials Project"}, {"formula": "PtO2", "space_group": "Pnnm", "share_of_atoms": 0.214, "formation_energy_eV_per_atom": -0.724, "structure_is_from": "the Materials Project"}], "energy_above_that_mixture_meV_per_atom": 4}, "notes_on_the_results": {"notes": ["Through its 4 O, Mg shares corners with 6 Ni and 6 Pt. Through its 6 O, Ni shares edges with 2 Ni and 4 Pt, and corners with 6 Mg. Through its 6 O, Pt shares edges with 4 Ni and 2 Pt, and corners with 6 Mg.", "Occupations of the d shells' natural orbitals, out of 1 for each spin, with U = 2.4 eV on Ni: Ni, majority 1.00 × 5 and minority 1.00 × 2, 0.99, 0.17, 0.12."]}, "run_times": {"relaxation_and_ground_state": ["The learned potential PET-OMat, first guess at the structure, which DFT may not use (14 atoms): 10 s on 4 vCPUs (AMD EPYC).", "Our DFT code, r²SCAN+U single point, 11 runs: from 8 s (14 atoms, 48 k-points, light settings) to 37 s (28 atoms, 24 k-points, spin-polarised, light settings) on 4 vCPUs (AMD EPYC), summing to 3.5 min.", "Our DFT code, r²SCAN+U single point, 3 runs (spin-polarised): from 10 s (14 atoms, 288 k-points) to 25 s (28 atoms, 144 k-points) on 16 vCPUs (AMD EPYC), summing to 51 s.", "Our DFT code, r²SCAN+U relaxation (14 atoms, 4×4×4 k-mesh, spin-polarised, 5 steps): 12 s on 16 vCPUs (AMD EPYC).", "Our DFT code, r²SCAN+U single point with band energies, 4 runs (28 atoms, spin-polarised): from 12 s (24 k-points, bands at 14 k-points) to 37 s (144 k-points, bands at 73 k-points) on 16 vCPUs (AMD EPYC), summing to 1.8 min.", "Our DFT code, r²SCAN+U+SOC single point with band energies (28 atoms, 24 k-points, bands at 14 k-points): 2.8 min on 16 vCPUs (AMD EPYC).", "Together these used 1.7 vCPU-hours."]}}